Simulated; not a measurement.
{"formula": "CsMn2V2O7Cl", "space_group": "Pma2", "property": "magnetic ground state among collinear orders", "method": {"name": "r²SCAN+U (U = 1.7 eV on Mn and 1 eV on V)", "program": "dft", "known_error": "On oxides and halides with a U in our tests, it told rightly whether a magnet has a net moment or is an antiferromagnet in 158 of 184, missed measured ordered moments by 0.3 μB on average, and gave an order to 10 of 11 that really have none. Its competing phases and elements may have used one too. Put on one zero, their energies agreed within 0.13 meV per atom in nine of ten, but about one magnetic run in fifty ended in another state."}, "notes": ["The moments are spins alone, and a site's is that within a sphere whose radius is about 0.4 of its atom's shortest bond.", "A label such as Mn1 counts that element's sites, in the structure's order.", "In our tests on oxides of divalent Mn or Ni, the gap in r²SCAN with a U was mostly too narrow, by up to 1.8 eV."], "caution": "Some of these results are doubtful; see the notes after them.", "structure": {"cell": {"a": 14.924, "b": 5.546, "c": 5.311}, "sites": [["Cs", "2c", 0.25, 0.0393, 0], ["Mn", "2a", 0, 0, 0.4132], ["Mn", "2b", 0, 0.5, 0.0308], ["V", "4d", 0.1366, 0.5178, 0.5061], ["O", "2c", 0.25, 0.4246, 0.4539], ["O", "4d", 0.0688, 0.3259, 0.3379], ["O", "4d", 0.1139, 0.5027, 0.815], ["O", "4d", 0.1203, 0.8006, 0.4036], ["Cl", "2a", 0, 0, 0.8958]], "relaxed_in": "r²SCAN+U (U = 1.7 eV on Mn and 1 eV on V)", "starting_structure": "a calculated one from the Materials Project"}, "values": {"magnetic_order": "antiferromagnetic", "kind_of_order_is_decided_in_this_method": true, "net_moment_μB_per_formula_unit": 0.0, "site_moments_μB": {"Mn1": [4.14, -4.14], "Mn2": [4.09, -4.09], "V": [0.02, -0.02]}, "list_of_orders": [{"order": "the ground state's order (spins opposed in half of the Mn1–Mn2 pairs at 3.44 Å, all of the Mn1–Mn1 pairs at 5.31 Å, all of the Mn2–Mn2 pairs at 5.55 Å, all of the Mn1–Mn1 pairs at 7.46 Å and all of the Mn2–Mn2 pairs at 7.46 Å)", "energy_meV_per_magnetic_atom": -15.2}, {"order": "spins opposed in half of the Mn1–Mn2 pairs at 3.44 Å, all of the Mn1–Mn1 pairs at 5.31 Å, all of the Mn2–Mn2 pairs at 5.55 Å, all of the Mn1–Mn1 pairs at 7.46 Å and none of the Mn2–Mn2 pairs at 7.46 Å", "energy_meV_per_magnetic_atom": -15.2}, {"order": "spins opposed in half of the Mn1–Mn2 pairs at 3.44 Å, all of the Mn1–Mn1 pairs at 5.31 Å, all of the Mn2–Mn2 pairs at 5.55 Å, none of the Mn1–Mn1 pairs at 7.46 Å and all of the Mn2–Mn2 pairs at 7.46 Å", "energy_meV_per_magnetic_atom": -15.1}, {"order": "parallel spins", "energy_meV_per_magnetic_atom": 0}]}, "ground_state": {"method": "r²SCAN+U", "program": "dft", "energy_above_hull_meV_per_atom": 3}, "notes_on_the_results": {"notes": ["By their coarse meshes of k-points, the list's energies can be several meV off.", "Spins are opposed in half of the Mn1–Mn2 pairs at 3.44 Å and in half at 4.30 Å. The pairs that Cl bridges at over 140° are Mn–Cl–Mn at 5.31 Å (180°) and 5.55 Å (151°), all opposed.", "This is the lowest state found from 24 collinear starts. The list's distances and energies, per Mn, are from rougher runs with fewer k-points, on the structure relaxed from parallel spins. With the full k-points, and relaxed only where that promised a gain, this state lies 15.2 meV per Mn below parallel spins. Relaxing this order promised next to no gain, so its structure is the one to which the parallel start relaxed. The list leaves out further states, from −15.1 up."]}}